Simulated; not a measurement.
{"formula": "CaSnSeS", "space_group": "Pmm2", "property": "piezoelectric response", "method": {"name": "r²SCAN+rVV10, from the Berry phases and stresses of strained cells, the Born charges and the vibrations at Γ, at 0 K, with the response to a field in r²SCAN", "program": "dft", "known_error": "In our tests of r²SCAN on three crystals like wurtzite, d₃₃ was 2 to 20% from the measured one, and a soft crystal's coefficients, or those whose electrons' and atoms' parts largely cancel, can be much further off."}, "notes": ["The coefficients are the independent ones of one domain, in Voigt's notation, with x along a and y in the plane of a and b. e is for a held strain, and d for a free crystal. Both change sign in the inverted crystal.", "The values leave out spin–orbit coupling.", "The remaining notes are on the crystal's structure and ground state.", "With spin–orbit coupling a gap in r²SCAN+rVV10 is usually too narrow, so it needn't be nearer the real one than the gap without."], "caution": "Some of these results are doubtful; see the notes after them.", "values": {"largest_longitudinal_e_C_per_m2": null, "largest_longitudinal_d_pC_per_N": null, "largest_shear_d_pC_per_N": null, "size_of_hydrostatic_d_pC_per_N": null, "largest_longitudinal_g_mV_m_per_N": null, "largest_thickness_coupling_k2_percent": null, "largest_shear_thickness_coupling_k2_percent": null, "largest_clamped_film_e31f_C_per_m2": null, "largest_harvesting_figure_GPa": null, "e_C_per_m2": null, "d_pC_per_N": null}, "structure": {"cell": {"a": 4.124, "b": 5.866, "c": 4.182}, "sites": [["Ca", "1a", 0, 0, 0], ["Sn", "1d", 0.5, 0.5, 0.4677], ["Se", "1c", 0.5, 0, 0.497], ["S", "1b", 0, 0.5, 0.033]], "relaxed_in": "r²SCAN+rVV10", "starting_structure": "a calculated one from the Alexandria database"}, "ground_state": {"method": "r²SCAN+rVV10", "program": "dft", "energy_above_hull_meV_per_atom": 82, "magnetic_order": "none"}, "notes_on_the_results": {"notes": ["Those differ slightly, which adds to the error of any difference between the runs, and can by itself fail a check.", "The numbers that follow are only as calculated, and are too unsure to count as results. In r²SCAN+rVV10 the least direct gap is only 0.18 eV, under our limit of 0.3 eV, below which the response to a field may not be converged.", "Piezoelectric stress coefficients, with x along a and y in the plane of a and b: e₁₅ = −2.91, e₂₄ = 0.19, e₃₁ = −0.39, e₃₂ = −0.72 and e₃₃ = −1.78 C/m². Strain coefficients, for a free crystal, as calculated but too unsure to count: d₁₅ = −66.3, d₂₄ = 11.6, d₃₁ = 8.7, d₃₂ = −4.2 and d₃₃ = −27.6 pC/N.", "Elastic constants, with the atoms free and no field: C₁₁ = 96.4, C₁₂ = 14.9, C₁₃ = 42.5, C₂₂ = 135, C₂₃ = 10.4, C₃₃ = 76.3, C₄₄ = 16.3, C₅₅ = 43.9 and C₆₆ = 18.3 GPa.", "The longitudinal e is largest in size along (x, y, z) = (0.73, 0.00, 0.68), at −2.83 C/m². Of that, +0.47 comes from the electrons with the atoms held, and −3.30 from the atoms' shifts.", "A plate's most nearly longitudinal thickness vibration has a coupling k² of up to 12.7%, with the plate's normal along c. Along it, the static permittivity with the cell held is 32.2, and the stiffness against stretching is 76 GPa. A shear thickness vibration's k² is up to 16.5%, with the normal along a. Its motion is along (x, y, z) = (0.00, 0.00, 1.00), with an e of 2.91 C/m² in size and a stiffness at zero field of 43.9 GPa. The static permittivity along that normal is 111.", "In a film that its substrate holds in the plane, the transverse coefficient e₃₁,f, which is the charge on its faces for a stretch in the plane, is up to 1.71 C/m² in size, with the film's normal along (x, y, z) = (0.70, 0.00, 0.71). With that normal, e₃₁,f is +1.71 C/m² for a stretch along (x, y, z) = (0.71, 0.00, −0.70), against −0.23 for one across that. Of the +1.71, −0.30 comes from the electrons with the atoms held, and +2.01 from the atoms' shifts, to which the vibration at 54 cm⁻¹ (56% Sn, 21% Se, 12% Ca and 11% S, by kinetic energy) gives +1.78. The harvesting figure e₃₁,f²/ε is up to 4.3 GPa, with the normal along (x, y, z) = (0.65, 0.00, 0.76), where e₃₁,f is 1.67 C/m² in size and the film's relative permittivity is 74.2.", "In size, the largest longitudinal d is 30.7 pC/N, along (x, y, z) = (0.60, 0.00, 0.80). The largest voltage coefficient g of a plate with electrodes on its faces, which is d over the free crystal's permittivity, both along its normal, is 82.8 mV m/N, along c. The largest shear coefficient of any cut is 66.3 pC/N in size, with the field along a, and the shear in a plane that contains the field. The hydrostatic coefficient, which is the polarisation that an equal pressure on all sides gives, is 23.0 pC/N in size. For a field along the polar axis, in whichever sense gives the larger result, the least of the three principal strain coefficients is −8.7 pC/N.", "A run warned that its k-mesh is coarse for the Berry phase, since the states at two neighbouring points overlap by only 0.35. So e and the figures that follow from it may be off, by an amount that we haven't tested.", "The remaining notes are on the crystal's structure and ground state.", "In r²SCAN+rVV10, a gap as narrow as this crystal's is often half the real one, or less."]}, "run_times": {"this_property": ["r²SCAN+rVV10 finite-difference Γ-point phonons with their ground state, 2 runs (4 atoms): 74 s (392 k-points) and 3.4 min (1,400 k-points) on 16 vCPUs (Intel Xeon).", "r²SCAN DFPT permittivity and Born charges with their ground state (4 atoms, 392 k-points, further k-points of its own for the field's response): 98 s on 16 vCPUs (Intel Xeon).", "r²SCAN+rVV10 single point with Berry-phase polarisation, 4 runs (4 atoms, 968 k-points): 30 to 45 s each on 4 vCPUs (Intel Xeon), summing to 2.6 min.", "r²SCAN+rVV10 single point with Berry-phase polarisation, 3 runs (4 atoms, 968 k-points): 98 s to 1.9 min each on 4 vCPUs (Intel Xeon), summing to 5.2 min.", "Together these used 2.2 vCPU-hours."]}}